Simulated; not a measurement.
{"formula": "Ba2Ce3S8", "space_group": "C2/m", "property": "relaxed structure and formation energy", "method": {"name": "r²SCAN+rVV10", "program": "dft", "known_error": "On compounds with a large volume per atom in our tests, it missed measured formation enthalpies by 0.06 eV per atom and volumes by 1.7% on average. Its competing phases and elements may have used any of our builds. Put on one zero, their energies agreed within 0.13 meV per atom in nine of ten, but about one magnetic run in fifty ended in another state."}, "notes": ["A learned potential took the relaxation's first steps, and DFT finished it. No distortion of lower symmetry was looked for, except any that an order of spins or orbitals brings, so the crystal may be unstable against one.", "The hull is built from a list of measured and predicted phases of these elements, in the same method. Most of those were relaxed by a learned potential and then loosely by DFT, which in a few left the potential's cell as it was.", "A label such as Ce1 counts that element's sites, in the structure's order.", "The formation energy is relative to bcc Ba, fcc Ce and orthorhombic S₈.", "Our list of phases has no other structure of this formula, so none was compared.", "r²SCAN leaves the 4f electron of trivalent Ce at the Fermi level, which can make an insulator a metal. A partly filled 4f shell has several states in r²SCAN, and a calculation can end in one that is up to 0.1 eV per atom above the lowest.", "The gap in r²SCAN+rVV10 is typically 20 to 30% too narrow, by our tests."], "caution": "Some of these results are doubtful; see the notes after them.", "values": {"formation_energy_eV_per_atom": -2.121, "energy_above_hull_meV_per_atom": 101, "cohesive_energy_eV_per_atom": 5.36, "band_gap_eV": 1.36, "gap_is_direct": false, "least_direct_gap_eV": 1.39, "density_g_per_cm3": 3.92, "volume_Å3_per_atom": 30.98, "magnetic_order": "none", "dimensions_of_bonding": 3, "is_polar": false, "nearest_neighbours_Å": {"Ce–S": 2.67, "Ba–S": 3.09}, "neighbours": {"Ba": "6 S at 3.09 to 3.22 Å [distorted BaS₆ trigonal prism]", "Ce1": "6 S (4 at 2.69 and 2 at 2.75 Å) [CeS₆ octahedron, angles 83 to 97°]", "Ce2": "6 S (2 at 2.67, 2 at 2.71 and 2 at 2.82 Å) [CeS₆ octahedron, angles 80 to 100°]", "S1": "3 Ce (1 at 2.75 and 2 at 2.82 Å) and 1 Ba at 3.22 Å", "S2": "2 Ce at 2.67 Å (98° apart) and 1 Ba at 3.13 Å", "S3": "2 Ce at 2.69 and 2.71 Å (99° apart) and 2 Ba at 3.09 and 3.19 Å"}, "lowest_mixture_of_other_formulas": [{"formula": "BaCe2S5", "space_group": "P2_1/c", "share_of_atoms": 0.879, "formation_energy_eV_per_atom": -2.202, "structure_is_by_analogy": true}, {"formula": "Ba4CeS6", "space_group": "R-3c", "share_of_atoms": 0.121, "formation_energy_eV_per_atom": -2.365, "structure_is_by_analogy": true}], "energy_above_that_mixture_meV_per_atom": 101}, "structure": {"cell": {"a": 14.662, "b": 8.336, "c": 7.022, "beta": 110.22}, "sites": [["Ba", "4i", 0.2767, 0, 0.841], ["Ce", "2a", 0, 0, 0], ["Ce", "4h", 0, 0.2581, 0.5], ["S", "4i", 0.1025, 0, 0.4099], ["S", "4i", 0.386, 0, 0.5283], ["S", "8j", 0.1092, 0.2199, 0.8964]], "relaxed_in": "r²SCAN+rVV10", "before_relaxation": {"source": "a calculated one from the Alexandria database", "space_group": "C2/m", "cell": {"a": 14.806, "b": 8.415, "c": 7.073, "beta": 110.19}, "sites": [["Ba", "4i", 0.2765, 0, 0.8418], ["Ce", "2a", 0, 0, 0], ["Ce", "4h", 0, 0.2579, 0.5], ["S", "4i", 0.1006, 0, 0.409], ["S", "4i", 0.3892, 0, 0.5348], ["S", "8j", 0.1087, 0.2187, 0.8951]]}}, "notes_on_the_results": {"notes": ["Through its 6 S, Ba shares edges with 2 Ba and 3 Ce, and corners with 7 Ce. Through its 6 S, Ce1 shares edges with 2 Ba and 4 Ce, and corners with 6 Ba. Through its 6 S, Ce2 shares edges with 2 Ba and 4 Ce, and corners with 4 Ba.", "No moments survive from a start with parallel spins.", "The band gap is indirect, from a point near k = (0.01, 0.52, 0.47) to Γ. The least direct gap lies at a point near k = (0.01, 0.52, 0.47). Here k is in the reciprocal axes of the conventional cell.", "Its Ce comes out tetravalent, with no moment, which is doubtful in a compound without N, O, F or Cl: in our tests Ce was trivalent in all 30 such compounds that had a gap and a measured structure, though most of their formulas ask for that. So the real crystal, if it exists, may have moments on Ce, and then a narrower gap or none, whatever the method's usual error."]}, "run_times": {"relaxation_and_ground_state": ["The learned potential PET-MAD, first guess at the structure, which DFT may not use (13 atoms): 12 s on 4 vCPUs (AMD EPYC).", "r²SCAN+rVV10 single point (13 atoms, 30 k-points, spin-polarised): 54 s on 4 vCPUs (Intel Xeon).", "r²SCAN+rVV10 single point (13 atoms, 120 k-points): 12 s on 16 vCPUs (Intel Xeon).", "r²SCAN+rVV10 relaxation (13 atoms, 30 k-points, 6 steps): 14 s on 16 vCPUs (Intel Xeon).", "r²SCAN+rVV10 single point with band energies, 3 runs (13 atoms, 30 k-points): from 16 s (bands at 60 k-points) to 25 s (bands at 35 k-points) on 16 vCPUs (Intel Xeon), summing to 65 s.", "Together these used 29 vCPU-minutes."]}}